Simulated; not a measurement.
{"formula": "BaAl2Ge2O8", "space_group": "C2/c", "property": "point defect", "of": {"defect": "Tb on Ba's site"}, "method": {"name": "r²SCAN supercell at one k-point, searched from several starting structures in PBEsol, relaxed in VASP, given its energies by single points in our DFT code, corrected for its size, and set against HSE06's band edges, with the 4f electrons of Tb held in the core, as many as Tb³⁺ has", "program": "VASP 6.6.1 for the supercells' structures, with our DFT code for their energies, our DFT code for the band edges and the permittivity, and pydefect 0.10.1 for the correction", "known_error": "This sort of defect wasn't checked systematically, but donors' levels deeper than 0.1 eV were 0.4 eV from measured ones on average, and anion vacancies' 0.6 eV; any level at which the 4f shell of Tb gains or loses an electron is missing, and so is any charge that needs one; formation energies were 0.5 eV off for Schottky and Frenkel pairs, nearly all in halides, and a like calculation of neutral oxygen vacancies was 0.8 eV off. All those tests but the oxygen vacancies' had VASP's energies for the supercells, and not our DFT code's. The cells weren't relaxed again in our DFT code, which would usually change the energies only slightly."}, "notes": ["Charges from +1 to −1 were calculated, in a supercell of 104 atoms whose images lie 12.1 Å apart. There, at one mean-value k-point, away from Γ, VASP relaxed ten defect structures with PBEsol, and then, with r²SCAN, the best at each charge that the defect held. A relaxation stops, often at its first step in the second functional, once it is predicted to gain under 4 meV more in the first or 8 meV in the second, and that gain is counted. One that runs out of steps may have up to 50 meV left. The size correction (after Kumagai and Oba) uses a static permittivity of 6.1 to 9.1 by axis.", "The 4f electrons of Tb are held in the core, so any band edge, level or trapping that they would bring is left out.", "Places off the site weren't searched at a charge of +1, and so small an ion may lie lower at one. Only the nearest neighbours are listed, so longer bonds may be left out. HSE06 often makes so wide a gap too narrow, by a few tenths of an eV or, in the widest, by over 2 eV, so levels may lie further from one edge or both than is given, and one just inside the true gap may be missed. The edges' error also passes into the formation energies of charged states, and of those with a shallow or localised carrier.", "The remaining notes are on the crystal's structure and ground state.", "A real form can lie above another if it is made at high pressure or temperature. DFT can also misrank two forms, as r²SCAN puts rutile above anatase, and hcp Co above bcc.", "The gap in r²SCAN is typically 20 to 30% too narrow, by our tests."], "caution": "Some of these results are doubtful; see the notes after them.", "structure": {"cell": {"a": 13.64, "b": 13.405, "c": 8.829, "beta": 100.95}, "sites": [["Ba", "8f", 0.1843, 0.2497, 0.2112], ["Al", "8f", 0.0769, 0.1308, 0.5255], ["Al", "8f", 0.1367, 0.4305, 0.8914], ["Ge", "8f", 0.0769, 0.3677, 0.5228], ["Ge", "8f", 0.1389, 0.0693, 0.8946], ["O", "8f", 0.0518, 0.3742, 0.9916], ["O", "8f", 0.0524, 0.1238, 0.9919], ["O", "8f", 0.1053, 0.2489, 0.4606], ["O", "8f", 0.1226, 0.4408, 0.3889], ["O", "8f", 0.1267, 0.059, 0.3921], ["O", "8f", 0.142, 0.1192, 0.7142], ["O", "8f", 0.1425, 0.3809, 0.7107], ["O", "8f", 0.249, 0.3826, 0.9987]], "relaxed_in": "r²SCAN", "starting_structure": "a measured one from the Crystallography Open Database"}, "values": {"host_band_gap_eV": 5.93, "stable_charges": null, "transition_levels": [{"charges": "+1/0", "above_valence_band_eV": null, "below_conduction_band_eV": null}, {"charges": "0/-1", "above_valence_band_eV": null, "below_conduction_band_eV": null}], "formation_energy_with_fermi_level_at_valence_band_top_eV": {"+1": -1.46, "0": null, "-1": 7.73}, "formation_energy_with_fermi_level_in_mid_gap_eV": 1.51, "growth_for_these_energies": {"favours_the_defect": "most", "chemical_potentials_from_elements_at_0_K_eV": {"Tb": -5.97, "Ba": -4.45}, "in_equilibrium_with": ["elemental Ge", "solid Al₂O₃ from the Materials Project", "solid Al₂GeO₅ (structure by analogy)", "solid Tb₂Ge₂O₇ from the Materials Project"]}, "unpaired_electrons_outside_4f_shells": {"+1": 0, "0": 1, "-1": 0}}, "ground_state": {"method": "r²SCAN", "program": "our DFT code", "energy_above_hull_meV_per_atom": 8, "magnetic_order": "none"}, "notes_on_the_results": {"notes": ["Aligned by the mean electrostatic potential, HSE06's valence-band top lies 0.84 eV below r²SCAN's, and its conduction-band bottom 0.32 eV above r²SCAN's, whose gap is 4.77 eV with the supercell's settings. Unless it is said below, a deep level stays put while those edges move, so its depth changes by that edge's shift.", "The formation energies and levels are from single points in our DFT code with r²SCAN, at the same k-point, on the structures that VASP relaxed: the perfect cell's and the defect's at charges of +1, 0 and −1, and also as the trapped electron distorts it. The elements' energies are our DFT code's too, as the chemical potentials are. The structures, the spins, the orbitals that decide which states count and the relaxation that follows a capture are VASP's. So are r²SCAN's own gap and band edges above. Our DFT code holds the 4f electrons of Tb in the core too, with an f projector that was set by agreement with VASP.", "The charges' crossing (+1/−1) lies 4.59 eV above the valence-band top.", "At a charge of +1, it has 9 O at 2.40 to 3.29 Å, where Ba had 9 O at 2.63 to 3.20 Å. At a charge of −1, it has 7 O at 2.02 to 2.95 Å, where Ba had 9 O at 2.63 to 3.20 Å (of which 2 O are now 3.45 to 3.75 Å away), and lies 0.3 Å off the site, and one O atom has moved 1.5 Å towards the defect's site. At a charge of 0 the defect has the localised electron. 38% of its orbital is on one Ge, with 50% in all on three O nearby. The Ge's 4 bonds to O, of 1.73 to 1.80 Å, lengthen by between 0.06 and 0.33 Å. The Ge moves 0.32 Å relative to those neighbours.", "The following capture's numbers are only for information, and aren't settled, since the energy of one of its two charges isn't. At a charge of 0 the defect can capture a hole from the valence-band top, which frees 4.38 eV. The atoms then move, by 7.7 amu^½ Å in mass-weighted distance, and give 2.27 eV to phonons, so the emission peaks at 2.11 eV. Of that relaxation, 0.37 eV is the correction for the cell's size, mostly for the ions' polarisation beyond it. The motion and its forces are only those within the cell. By the forces that set off that motion, the phonons' mean energy is 54 meV, and so the Huang–Rhys factor is 42. That makes the band 0.82 eV wide at half its height in the cold, and 0.93 eV at 300 K. The two states' parabolas cross 0.49 eV up, which is the classical barrier to capture without light. Any error in HSE06's gap passes into these energies.", "At a charge of 0 the electron is loosely trapped. In our tests such ones came out up to 1.1 eV deeper than in HSE06, so that charge's energy and levels aren't settled.", "These numbers aren't settled, and are only for information. The charges that came out stable are +1, 0 and −1. With the Fermi level at the valence-band top, the formation energy came out at 2.92 eV at a charge of 0. A localised carrier's energy is from an orbital of the distorted cell without it, and moves with its band edge from r²SCAN to HSE06. Counted from the valence-band top, the runs put the level (+1/0) at 4.38 eV and the level (0/−1) at 4.81 eV.", "O₂ is taken as no richer than at 1000 K and 1 bar, and all else is at 0 K. With the Fermi level less than 1.46 eV above the valence-band top its energy is below zero, so it would form until it had pushed the Fermi level back.", "The remaining notes are on the crystal's structure and ground state.", "The crystal lies 8 meV per atom above another structure of this formula, one built by analogy with a form of BaAl₂Si₂O₈, in space group P2_1/c."]}, "run_times": {"this_property": ["Our DFT code, r²SCAN single point, 5 runs: from 11 s (52 atoms, 12 k-points) to 43 s (104 atoms, 1 k-point, spin-polarised) on 16 vCPUs, summing to 2.3 min.", "Our DFT code, r²SCAN single point (104 atoms, 1 k-point): 28 s on 4 vCPUs (Intel Xeon).", "Our DFT code, HSE06 single point (52 atoms, 8 k-points): 2.9 min on 32 vCPUs (AMD EPYC).", "Our DFT code, r²SCAN single point with band energies (52 atoms, 30 k-points, bands at 4 k-points): 19 s on 16 vCPUs (AMD EPYC).", "Our DFT code, r²SCAN single point with band energies (52 atoms, 30 k-points, bands at 12 k-points): 2.4 min on 4 vCPUs (Intel Xeon).", "Our DFT code, r²SCAN DFPT Γ-point phonons, permittivity and Born charges with their ground state (52 atoms, 12 k-points, further k-points of its own for the field's response): 3.9 min on 16 vCPUs (AMD EPYC).", "pydefect, finite-size charge corrections, 16 runs: 2 to 3 s each on 4 vCPUs, summing to 34 s.", "Its runs, timed or not, include those on the perfect crystal, and any on an element, but not those behind its hull of competing phases."]}}